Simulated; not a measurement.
{"formula": "CdZn4S5", "space_group": "P3m1", "property": "point defect", "of": {"defect": "interstitial H"}, "method": {"name": "r²SCAN supercell at one k-point, searched from several starting structures in PBEsol, corrected for its size, and set against HSE06's band edges", "program": "VASP 6.6.1, with our DFT code for the band edges and the permittivity, and pydefect 0.10.1 for the correction", "known_error": "Hydrogen's levels were 0.07 eV from measured ones on average in eight semiconductors; formation energies were 0.5 eV off for Schottky and Frenkel pairs, nearly all in halides, and a like calculation of neutral oxygen vacancies was 0.8 eV off."}, "notes": ["Charges from +1 to −1 were calculated, in a supercell of 180 atoms whose images lie 11.6 Å apart. There, at one mean-value k-point, away from Γ, VASP relaxed eleven defect structures with PBEsol, and then, with r²SCAN, the best at each charge that the defect held. A relaxation stops, often at its first step in the second functional, once it is predicted to gain under 4 meV more in the first or 8 meV in the second, and that gain is counted. One that runs out of steps may have up to 50 meV left. The size correction (after Kumagai and Oba) uses a static permittivity of 8.5 to 8.8 by axis.", "H₂ is taken as no richer than at 1000 K and 1 bar, and all else is at 0 K. Steam and hydrogen's other gaseous compounds are counted only as solids at 0 K, so in a crystal that hydrogen reduces easily the true formation energy is higher.", "Only its likeliest places were calculated, so a lower one may have been missed. Only the nearest neighbours are listed, so longer bonds may be left out. HSE06 often makes so wide a gap too narrow, by a few tenths of an eV or, in the widest, by over 2 eV, so levels may lie further from one edge or both than is given, and one just inside the true gap may be missed. The edges' error also passes into the formation energies of charged states, and of those with a shallow or localised carrier.", "The remaining notes are on the crystal's structure and ground state.", "The gap in r²SCAN is typically 20 to 30% too narrow, by our tests."], "caution": "Some of these results are doubtful; see the notes after them.", "structure": {"cell": {"a": 3.864, "c": 31.972}, "sites": [["Cd", "1a", 0, 0, 0], ["Cd", "1a", 0, 0, 0.2094], ["Zn", "1a", 0, 0, 0.4092], ["Zn", "1a", 0, 0, 0.6029], ["Zn", "1a", 0, 0, 0.7966], ["Zn", "1b", "1/3", "2/3", 0.1027], ["Zn", "1b", "1/3", "2/3", 0.3123], ["Zn", "1b", "1/3", "2/3", 0.506], ["Zn", "1b", "1/3", "2/3", 0.6998], ["Zn", "1b", "1/3", "2/3", 0.8932], ["S", "1a", 0, 0, 0.0791], ["S", "1a", 0, 0, 0.2885], ["S", "1a", 0, 0, 0.4822], ["S", "1a", 0, 0, 0.676], ["S", "1a", 0, 0, 0.8697], ["S", "1b", "1/3", "2/3", 0.1754], ["S", "1b", "1/3", "2/3", 0.3854], ["S", "1b", "1/3", "2/3", 0.5791], ["S", "1b", "1/3", "2/3", 0.7728], ["S", "1b", "1/3", "2/3", 0.9659]], "relaxed_in": "r²SCAN", "starting_structure": "a calculated one from the Materials Project"}, "values": {"host_band_gap_eV": 2.56, "stable_charges": [1, -1], "transition_levels": [{"charges": "+1/-1", "above_valence_band_eV": 1.58, "below_conduction_band_eV": 0.99}], "formation_energy_with_fermi_level_at_valence_band_top_eV": {"+1": 0.62, "-1": 3.77}, "formation_energy_with_fermi_level_in_mid_gap_eV": 1.9, "growth_for_these_energies": {"favours_the_defect": "most", "chemical_potentials_from_elements_at_0_K_eV": {"H": -0.71}, "in_equilibrium_with": ["H₂ gas at 1000 K and 1 bar"]}}, "ground_state": {"method": "r²SCAN", "program": "our DFT code", "energy_above_hull_meV_per_atom": 23, "magnetic_order": "none"}, "notes_on_the_results": {"notes": ["Aligned by the mean electrostatic potential, HSE06's valence-band top lies 0.41 eV below r²SCAN's, and its conduction-band bottom 0.21 eV above r²SCAN's, whose gap is 1.95 eV with the supercell's settings. Unless it is said below, a deep level stays put while those edges move, so its depth changes by that edge's shift.", "The level (+1/−1) takes more than one electron at once (negative U), and there the charge 0 lies 0.54 eV higher with its electron self-trapped (and its self-interaction taken out).", "At a charge of +1, it has 1 S at 1.37 Å. At a charge of −1, it has 3 Cd at 2.03 to 2.17 Å.", "These further numbers aren't settled. The distortion that traps the electron costs 0.77 eV, so that its light would peak at 1.35 eV.", "With the Fermi level at the valence-band top, the formation energy is 2.74 eV at a charge of 0. By these runs that charge is never stable."]}, "run_times": {"this_property": ["Our DFT code, r²SCAN single point (20 atoms, 36 k-points): 11 s on 4 vCPUs (Intel Xeon 6975P-C).", "Our DFT code, HSE06 single point (20 atoms, 36 k-points): 73 s on 16 vCPUs (AMD EPYC).", "Our DFT code, r²SCAN single point with band energies (20 atoms, 64 k-points, bands at 4 k-points): 19 s on 4 vCPUs (AMD EPYC).", "Our DFT code, r²SCAN DFPT Γ-point phonons, permittivity and Born charges with their ground state (20 atoms, 49 k-points, further k-points of its own for the field's response): 2.2 min on 16 vCPUs (AMD EPYC).", "pydefect, finite-size charge corrections, 17 runs: 3 to 6 s each on 4 vCPUs, summing to 67 s.", "Its runs, timed or not, include those on the perfect crystal, and any on an element, but not those behind its hull of competing phases."]}}